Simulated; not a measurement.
{"formula": "GaAl7N8", "space_group": "Cm", "property": "electronic permittivity and Born charges", "method": {"name": "HSE06 perturbation theory, with the ions held, on the structure from r²SCAN", "program": "dft", "known_error": "In our tests of HSE06 on 19 crystals without moments, the electronic permittivity was typically 2% from the measured one, and at worst 35% too low."}, "notes": ["Those differ slightly, which adds to the error of any difference between the runs, and can by itself fail a check.", "The indices and the reflectance, at normal incidence, hold well below the gap and above the vibrations, and the polarisability is by Clausius and Mossotti's relation. A single permittivity is a mean over directions, and the single index and the reflectance follow from the mean electronic permittivity. The principal indices are listed lowest first, and the birefringence is their spread.", "Tensors have x along a and y in the plane of a and b, and a Born tensor is that of the atom at its site's listed position, with a row for each direction of the field. An element's sites are numbered in the structure's order.", "The structure's stability wasn't tested in HSE06.", "The remaining notes are on the crystal's structure and ground state.", "The gap in r²SCAN is typically 20 to 30% too narrow, by our tests."], "caution": "Some of these results are doubtful; see the notes after them.", "values": {"electronic_permittivity": 4.25, "refractive_index": 2.06, "principal_refractive_indices": [2.049, 2.049, 2.089], "birefringence": 0.04, "reflectance_below_the_gap": 0.12, "electronic_polarisability_Å3_per_formula_unit": 20.9, "electronic_permittivity_tensor": [[4.36, 0, -0.01], [0, 4.2, 0], [-0.01, 0, 4.2]], "born_charges_e": [{"site": "Ga", "mean": 2.58, "tensor": [[2.67, 0, 0.02], [0, 2.54, 0], [0.01, 0, 2.54]]}, {"site": "Al1", "mean": 2.6, "tensor": [[2.75, 0, 0.04], [0, 2.55, 0], [-0.08, 0, 2.52]]}, {"site": "Al2", "mean": 2.61, "tensor": [[2.71, 0, -0.03], [0, 2.63, 0], [-0.03, 0, 2.5]]}, {"site": "Al3", "mean": 2.58, "tensor": [[2.68, 0, 0.1], [0, 2.54, 0], [-0.01, 0, 2.53]]}, {"site": "Al4", "mean": 2.59, "tensor": [[2.64, -0.05, 0.01], [-0.03, 2.53, 0.06], [0.01, 0.06, 2.6]]}, {"site": "Al5", "mean": 2.6, "tensor": [[2.73, 0.06, -0.07], [0.07, 2.53, -0.01], [0.04, -0.01, 2.55]]}, {"site": "N1", "mean": -2.56, "tensor": [[-2.65, 0, 0.01], [0, -2.52, 0], [0.02, 0, -2.52]]}, {"site": "N2", "mean": -2.59, "tensor": [[-2.72, 0, -0.02], [0, -2.52, 0], [-0.01, 0, -2.52]]}, {"site": "N3", "mean": -2.6, "tensor": [[-2.78, 0, 0.01], [0, -2.52, 0], [-0.02, 0, -2.5]]}, {"site": "N4", "mean": -2.6, "tensor": [[-2.66, 0, 0.02], [0, -2.52, 0], [0.04, 0, -2.64]]}, {"site": "N5", "mean": -2.59, "tensor": [[-2.68, 0.01, -0.01], [0.04, -2.53, 0.01], [0, 0.01, -2.54]]}, {"site": "N6", "mean": -2.62, "tensor": [[-2.69, -0.04, 0], [-0.04, -2.61, -0.05], [-0.02, -0.05, -2.56]]}]}, "structure": {"cell": {"a": 10.018, "b": 6.231, "c": 7.364, "beta": 132.88}, "sites": [["Ga", "2a", 0, 0, 0], ["Al", "2a", 0.0854, 0, 0.6667], ["Al", "2a", 0.5012, 0, 0.0005], ["Al", "2a", 0.5827, 0, 0.666], ["Al", "4b", 0.2511, 0.2502, 0.5007], ["Al", "4b", 0.3348, 0.2494, 0.1681], ["N", "2a", 0.3109, 0, 0.0007], ["N", "2a", 0.3929, 0, 0.6667], ["N", "2a", 0.8053, 0, 1], ["N", "2a", 0.8928, 0, 0.6602], ["N", "4b", 0.0613, 0.2506, 0.5007], ["N", "4b", 0.1471, 0.2547, 0.1709]], "relaxed_in": "r²SCAN", "starting_structure": "an ordered model of a disordered alloy, made by putting other elements into a structure from the Materials Project or the Crystallography Open Database and relaxing it with the learned potential PET-OMat"}, "ground_state": {"method": "r²SCAN", "program": "dft", "energy_above_hull_meV_per_atom": 3, "magnetic_order": "none"}, "notes_on_the_results": {"notes": ["The field's k-mesh was a little too coarse. So HSE06's response is corrected by two thirds of the change that r²SCAN shows from that mesh to a converged one, since HSE06's electronic permittivity changed by about that share in our tests. Uncorrected, the mean electronic permittivity is 4.20."]}, "run_times": {"this_property": ["HSE06 single point (16 atoms, 16 k-points): 10 s on 16 vCPUs (AMD EPYC).", "HSE06 DFPT permittivity and Born charges with their ground state (16 atoms, 16 k-points): 3.5 min on 16 vCPUs (AMD EPYC).", "r²SCAN DFPT permittivity and Born charges with their ground state (16 atoms, 16 k-points): 34 s on 4 vCPUs (AMD EPYC).", "r²SCAN DFPT permittivity and Born charges with their ground state (16 atoms, 63 k-points, 63-point k-mesh for the density and further k-points of its own for the field's response): 26 s on 4 vCPUs (Intel Xeon 6975P-C).", "Together these used 62 vCPU-minutes."]}}